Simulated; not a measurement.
{"material": "amorphous Ca₀.₈Zr₀.₂O₁.₂ on GaN", "family": "amorphous insulators on GaN and silicon carbide", "design": {"channel": "GaN", "host": "Ca", "guest": "Zr", "share": 0.2, "nitrogen": 0}, "what": "one periodic stack of amorphous Ca₀.₈Zr₀.₂O₁.₂ and GaN(0001), with two interfaces", "formula": "Ca40Ga120Zr10H18N120O69", "method": "Quenched from the melt with the learned potential PET-MAD, and partly relaxed in r²SCAN with the channel's inner planes held. The barriers use this stack's line-up, HSE06 edges for the channel, and dielectric-dependent PBE0 edges for the vibrating glass. The channel is two mirrored halves, whose backs are capped with hydrogen and face each other across a gap.", "check_against_measurements": {"summary": "Barriers for holes were compared with 18 photoemission values from three groups, mostly of simple oxides on GaN. A change of insulator within one group's values was 0.63 eV off, against 1.03 eV for predicting no change, but among the metal oxides alone it was hardly better than predicting no change. Barriers for electrons failed the same check (1.6 eV off, no better than no change), and oxynitrides, the interface's own dipole and the other properties are unchecked.", "properties": {"barrier for holes": {"bar": "missed, with an error in a change of 0.63 eV, where 0.5 was allowed and predicting no change gives 1.03", "least_change_taken_as_resolved": "0.65 eV"}}, "failed": {"barrier for electrons": "an error in a change of 1.63 eV, against a bar of 0.50 and 1.60 for predicting no change"}}, "known_limit": "Against 12 measured cases on GaN and SiC, ten of this method's conduction edges were within about 0.8 eV, as often high as low. MgO's was about 3 eV too low, and that of an oxide of Al and Ti 1.5 eV too high. So a change in the barrier for electrons between insulators was no better than predicting none.", "caveats": ["By our own rule, a cell is partly crystallised if its cations' strongest Bragg peak is over half a perfect crystal's. Glassy ones have 0.15 to 0.4 of it, and some lie between.", "The hybrid's gaps of these glasses can miss those of real films by about 2 eV either way. Silica's is 9.9 eV against a measured 8.9 (Afanas'ev and Stesmans, 2000), and MgO's barriers on GaN are 2.3 eV for holes and 0.1 for electrons, against a measured 1.2 and 2.8 (Supardan and colleagues, 2019)."], "quench_ps": 13.8, "partly_crystallised": false, "strongest_bragg_peak_of_the_cations": 0.194, "barriers_ev": {"electrons": 0.96, "holes": 1.219}, "r2scan_gap_at_one_k_point_ev": 1.997, "largest_force_left_ev_angstrom": 0.227, "structure_from_learned_potential": {"lattice_angstrom": [[9.567, 5.524, 0.0], [-9.567, 5.524, 0.0], [0.0, 0.0, 50.946]], "sites_fractional": [["Ga", 0.0023, 0.5128, 0.546], ["Ga", 0.1726, 0.835, 0.5533], ["Ga", 0.9989, 0.9917, 0.5524], ["Ga", 0.1731, 0.3409, 0.5485], ["Ga", 0.3359, 0.6666, 0.5514], ["Ga", 0.3354, 0.1699, 0.5438], ["Ga", 0.5037, 0.5032, 0.553], ["Ga", 0.6712, 0.8353, 0.5512], ["Ga", 0.5046, 0.0028, 0.5536], ["Ga", 0.6695, 0.3305, 0.553], ["Ga", 0.8328, 0.6654, 0.553], ["Ga", 0.8435, 0.1709, 0.5527], ["N", 0.1779, 0.6768, 0.537], ["N", 0.3379, 0.0024, 0.5393], ["N", 0.1648, 0.1647, 0.5382], ["N", 0.3421, 0.5052, 0.5373], ["N", 0.5036, 0.8372, 0.5392], ["N", 0.5043, 0.3355, 0.5385], ["N", 0.6702, 0.6686, 0.5389], ["N", 0.8385, 0.0024, 0.5389], ["N", 0.6715, 0.1651, 0.5396], ["N", 0.8257, 0.4989, 0.5376], ["N", 0.0032, 0.8285, 0.5391], ["N", 0.0031, 0.3402, 0.5376], ["Ga", 0.1696, 0.6691, 0.4993], ["Ga", 0.3339, 0.9976, 0.4998], ["Ga", 0.1642, 0.1657, 0.4991], ["Ga", 0.3355, 0.5018, 0.4997], ["Ga", 0.5006, 0.8339, 0.5006], ["Ga", 0.5031, 0.3363, 0.4996], ["Ga", 0.6676, 0.6671, 0.5005], ["Ga", 0.8337, 0.0004, 0.5005], ["Ga", 0.6674, 0.1663, 0.501], ["Ga", 0.8308, 0.5001, 0.4997], ["Ga", 0.0001, 0.8318, 0.5007], ["Ga", 0.9992, 0.3332, 0.4995], ["N", 0.0, 0.5, 0.4872], ["N", 0.1667, 0.8333, 0.4872], ["N", 0.0, 0.0, 0.4872], ["N", 0.1667, 0.3333, 0.4872], ["N", 0.3333, 0.6667, 0.4872], ["N", 0.3333, 0.1667, 0.4872], ["N", 0.5, 0.5, 0.4872], ["N", 0.6667, 0.8333, 0.4872], ["N", 0.5, 0.0, 0.4872], ["N", 0.6667, 0.3333, 0.4872], ["N", 0.8333, 0.6667, 0.4872], ["N", 0.8333, 0.1667, 0.4872], ["Ga", 0.0, 0.5, 0.4488], ["Ga", 0.1667, 0.8333, 0.4488], ["Ga", 0.0, 0.0, 0.4488], ["Ga", 0.1667, 0.3333, 0.4488], ["Ga", 0.3333, 0.6667, 0.4488], ["Ga", 0.3333, 0.1667, 0.4488], ["Ga", 0.5, 0.5, 0.4488], ["Ga", 0.6667, 0.8333, 0.4488], ["Ga", 0.5, 0.0, 0.4488], ["Ga", 0.6667, 0.3333, 0.4488], ["Ga", 0.8333, 0.6667, 0.4488], ["Ga", 0.8333, 0.1667, 0.4488], ["N", 0.1667, 0.6667, 0.4362], ["N", 0.3333, 1.0, 0.4362], ["N", 0.1667, 0.1667, 0.4362], ["N", 0.3333, 0.5, 0.4362], ["N", 0.5, 0.8333, 0.4362], ["N", 0.5, 0.3333, 0.4362], ["N", 0.6667, 0.6667, 0.4362], ["N", 0.8333, 1.0, 0.4362], ["N", 0.6667, 0.1667, 0.4362], ["N", 0.8333, 0.5, 0.4362], ["N", 0.0, 0.8333, 0.4362], ["N", 1.0, 0.3333, 0.4362], ["Ga", 0.1667, 0.6667, 0.3978], ["Ga", 0.3333, 1.0, 0.3978], ["Ga", 0.1667, 0.1667, 0.3978], ["Ga", 0.3333, 0.5, 0.3978], ["Ga", 0.5, 0.8333, 0.3978], ["Ga", 0.5, 0.3333, 0.3978], ["Ga", 0.6667, 0.6667, 0.3978], ["Ga", 0.8333, 1.0, 0.3978], ["Ga", 0.6667, 0.1667, 0.3978], ["Ga", 0.8333, 0.5, 0.3978], ["Ga", 0.0, 0.8333, 0.3978], ["Ga", 1.0, 0.3333, 0.3978], ["N", 0.0, 0.5, 0.3852], ["N", 0.1667, 0.8333, 0.3852], ["N", 0.0, 0.0, 0.3852], ["N", 0.1667, 0.3333, 0.3852], ["N", 0.3333, 0.6667, 0.3852], ["N", 0.3333, 0.1667, 0.3852], ["N", 0.5, 0.5, 0.3852], ["N", 0.6667, 0.8333, 0.3852], ["N", 0.5, 0.0, 0.3852], ["N", 0.6667, 0.3333, 0.3852], ["N", 0.8333, 0.6667, 0.3852], ["N", 0.8333, 0.1667, 0.3852], ["Ga", 0.0, 0.5, 0.3468], ["Ga", 0.1667, 0.8333, 0.3468], ["Ga", 0.0, 0.0, 0.3468], ["Ga", 0.1667, 0.3333, 0.3468], ["Ga", 0.3333, 0.6667, 0.3468], ["Ga", 0.3333, 0.1667, 0.3468], ["Ga", 0.5, 0.5, 0.3468], ["Ga", 0.6667, 0.8333, 0.3468], ["Ga", 0.5, 0.0, 0.3468], ["Ga", 0.6667, 0.3333, 0.3468], ["Ga", 0.8333, 0.6667, 0.3468], ["Ga", 0.8333, 0.1667, 0.3468], ["N", 0.1667, 0.6667, 0.3342], ["N", 0.3333, 1.0, 0.3342], ["N", 0.1667, 0.1667, 0.3342], ["N", 0.3333, 0.5, 0.3342], ["N", 0.5, 0.8333, 0.3342], ["N", 0.5, 0.3333, 0.3342], ["N", 0.6667, 0.6667, 0.3342], ["N", 0.8333, 1.0, 0.3342], ["N", 0.6667, 0.1667, 0.3342], ["N", 0.8333, 0.5, 0.3342], ["N", 0.0, 0.8333, 0.3342], ["N", 1.0, 0.3333, 0.3342], ["H", 0.3333, 1.0, 0.3142], ["H", 0.1667, 0.1667, 0.3142], ["H", 0.3333, 0.5, 0.3142], ["H", 0.5, 0.8333, 0.3142], ["H", 0.6667, 0.6667, 0.3142], ["H", 0.6667, 0.1667, 0.3142], ["H", 0.8333, 0.5, 0.3142], ["H", 0.0, 0.8333, 0.3142], ["H", 1.0, 0.3333, 0.3142], ["Ga", 0.9945, 0.5008, 0.0096], ["Ga", 0.1691, 0.8305, 0.9992], ["Ga", 0.9973, 0.9955, 0.0021], ["Ga", 0.1771, 0.3374, 0.0032], ["Ga", 0.3329, 0.6595, 0.9987], ["Ga", 0.32, 0.1613, 0.9974], ["Ga", 0.5036, 0.4979, 0.9974], ["Ga", 0.6672, 0.832, 0.0061], ["Ga", 0.5013, 0.0001, 0.9963], ["Ga", 0.657, 0.3252, 0.9971], ["Ga", 0.8383, 0.6714, 0.9967], ["Ga", 0.8417, 0.1705, 0.9975], ["N", 0.1685, 0.6646, 0.0134], ["N", 0.3356, 1.0, 0.0109], ["N", 0.1614, 0.1639, 0.0144], ["N", 0.3436, 0.5048, 0.0136], ["N", 0.4976, 0.8318, 0.0113], ["N", 0.4928, 0.3263, 0.0114], ["N", 0.6714, 0.6668, 0.0122], ["N", 0.8311, 0.0023, 0.0134], ["N", 0.6698, 0.1638, 0.0104], ["N", 0.8243, 0.4968, 0.012], ["N", 0.0039, 0.8309, 0.0128], ["N", 0.0037, 0.3362, 0.0134], ["Ga", 0.1697, 0.6692, 0.0519], ["Ga", 0.3344, 0.0013, 0.0497], ["Ga", 0.1673, 0.1659, 0.0517], ["Ga", 0.3361, 0.5016, 0.0512], ["Ga", 0.4983, 0.834, 0.0508], ["Ga", 0.498, 0.3318, 0.0496], ["Ga", 0.6669, 0.6645, 0.0509], ["Ga", 0.8343, 0.002, 0.0517], ["Ga", 0.6669, 0.1662, 0.0494], ["Ga", 0.8281, 0.4994, 0.0512], ["Ga", 0.0005, 0.8323, 0.0507], ["Ga", 0.0001, 0.3309, 0.052], ["N", 0.0, 0.5, 0.0635], ["N", 0.1667, 0.8333, 0.0635], ["N", 0.0, 0.0, 0.0635], ["N", 0.1667, 0.3333, 0.0635], ["N", 0.3333, 0.6667, 0.0635], ["N", 0.3333, 0.1667, 0.0635], ["N", 0.5, 0.5, 0.0635], ["N", 0.6667, 0.8333, 0.0635], ["N", 0.5, 0.0, 0.0635], ["N", 0.6667, 0.3333, 0.0635], ["N", 0.8333, 0.6667, 0.0635], ["N", 0.8333, 0.1667, 0.0635], ["Ga", 0.0, 0.5, 0.102], ["Ga", 0.1667, 0.8333, 0.102], ["Ga", 0.0, 0.0, 0.102], ["Ga", 0.1667, 0.3333, 0.102], ["Ga", 0.3333, 0.6667, 0.102], ["Ga", 0.3333, 0.1667, 0.102], ["Ga", 0.5, 0.5, 0.102], ["Ga", 0.6667, 0.8333, 0.102], ["Ga", 0.5, 0.0, 0.102], ["Ga", 0.6667, 0.3333, 0.102], ["Ga", 0.8333, 0.6667, 0.102], ["Ga", 0.8333, 0.1667, 0.102], ["N", 0.1667, 0.6667, 0.1145], ["N", 0.3333, 1.0, 0.1145], ["N", 0.1667, 0.1667, 0.1145], ["N", 0.3333, 0.5, 0.1145], ["N", 0.5, 0.8333, 0.1145], ["N", 0.5, 0.3333, 0.1145], ["N", 0.6667, 0.6667, 0.1145], ["N", 0.8333, 1.0, 0.1145], ["N", 0.6667, 0.1667, 0.1145], ["N", 0.8333, 0.5, 0.1145], ["N", 0.0, 0.8333, 0.1145], ["N", 1.0, 0.3333, 0.1145], ["Ga", 0.1667, 0.6667, 0.1529], ["Ga", 0.3333, 1.0, 0.1529], ["Ga", 0.1667, 0.1667, 0.1529], ["Ga", 0.3333, 0.5, 0.1529], ["Ga", 0.5, 0.8333, 0.1529], ["Ga", 0.5, 0.3333, 0.1529], ["Ga", 0.6667, 0.6667, 0.1529], ["Ga", 0.8333, 1.0, 0.1529], ["Ga", 0.6667, 0.1667, 0.1529], ["Ga", 0.8333, 0.5, 0.1529], ["Ga", 0.0, 0.8333, 0.1529], ["Ga", 1.0, 0.3333, 0.1529], ["N", 0.0, 0.5, 0.1655], ["N", 0.1667, 0.8333, 0.1655], ["N", 0.0, 0.0, 0.1655], ["N", 0.1667, 0.3333, 0.1655], ["N", 0.3333, 0.6667, 0.1655], ["N", 0.3333, 0.1667, 0.1655], ["N", 0.5, 0.5, 0.1655], ["N", 0.6667, 0.8333, 0.1655], ["N", 0.5, 0.0, 0.1655], ["N", 0.6667, 0.3333, 0.1655], ["N", 0.8333, 0.6667, 0.1655], ["N", 0.8333, 0.1667, 0.1655], ["Ga", 0.0, 0.5, 0.2039], ["Ga", 0.1667, 0.8333, 0.2039], ["Ga", 0.0, 0.0, 0.2039], ["Ga", 0.1667, 0.3333, 0.2039], ["Ga", 0.3333, 0.6667, 0.2039], ["Ga", 0.3333, 0.1667, 0.2039], ["Ga", 0.5, 0.5, 0.2039], ["Ga", 0.6667, 0.8333, 0.2039], ["Ga", 0.5, 0.0, 0.2039], ["Ga", 0.6667, 0.3333, 0.2039], ["Ga", 0.8333, 0.6667, 0.2039], ["Ga", 0.8333, 0.1667, 0.2039], ["N", 0.1667, 0.6667, 0.2165], ["N", 0.3333, 1.0, 0.2165], ["N", 0.1667, 0.1667, 0.2165], ["N", 0.3333, 0.5, 0.2165], ["N", 0.5, 0.8333, 0.2165], ["N", 0.5, 0.3333, 0.2165], ["N", 0.6667, 0.6667, 0.2165], ["N", 0.8333, 1.0, 0.2165], ["N", 0.6667, 0.1667, 0.2165], ["N", 0.8333, 0.5, 0.2165], ["N", 0.0, 0.8333, 0.2165], ["N", 1.0, 0.3333, 0.2165], ["H", 0.3333, 1.0, 0.2365], ["H", 0.1667, 0.1667, 0.2365], ["H", 0.3333, 0.5, 0.2365], ["H", 0.5, 0.8333, 0.2365], ["H", 0.6667, 0.6667, 0.2365], ["H", 0.6667, 0.1667, 0.2365], ["H", 0.8333, 0.5, 0.2365], ["H", 0.0, 0.8333, 0.2365], ["H", 1.0, 0.3333, 0.2365], ["Ca", 0.944, 0.7549, 0.7488], ["O", 0.1672, 0.9303, 0.7451], ["Ca", 0.1863, 0.998, 0.8293], ["Ca", 0.0034, 0.9272, 0.6747], ["Zr", 0.2558, 0.8285, 0.7658], ["O", 0.7598, 0.831, 0.6699], ["Ca", 0.3012, 0.0007, 0.7061], ["Ca", 0.7171, 0.2759, 0.8656], ["Ca", 0.5933, 0.219, 0.6761], ["O", 0.3253, 0.2398, 0.8043], ["O", 0.4495, 0.6911, 0.6386], ["O", 0.9915, 0.8997, 0.7934], ["O", 0.3416, 0.6672, 0.5876], ["O", 0.0702, 0.5636, 0.6872], ["Zr", 0.0143, 0.7056, 0.6072], ["O", 0.9643, 0.9852, 0.9672], ["Ca", 0.8369, 0.9718, 0.768], ["O", 0.3181, 0.6875, 0.9073], ["O", 0.6353, 0.0553, 0.6947], ["O", 0.8629, 0.6817, 0.962], ["O", 0.6644, 0.3119, 0.5886], ["O", 0.726, 0.7499, 0.7497], ["O", 0.9981, 0.0808, 0.6478], ["O", 0.641, 0.3066, 0.9618], ["O", 0.2673, 0.423, 0.7355], ["O", 0.6287, 0.9528, 0.7706], ["Ca", 0.5577, 0.6082, 0.6645], ["O", 0.9841, 0.7946, 0.6402], ["Ca", 0.1439, 0.2201, 0.8876], ["O", 0.9871, 0.5456, 0.6322], ["O", 0.9981, 0.9722, 0.5877], ["Ca", 0.2309, 0.6611, 0.8217], ["O", 0.2874, 0.9308, 0.9157], ["Ca", 0.4142, 0.1598, 0.9334], ["O", 0.6407, 0.9696, 0.6355], ["Ca", 0.7056, 0.5104, 0.9379], ["Ca", 0.041, 0.8674, 0.9407], ["O", 0.0098, 0.5711, 0.5797], ["Ca", 0.0624, 0.2015, 0.7232], ["Zr", 0.076, 0.1659, 0.9478], ["Ca", 0.5351, 0.9454, 0.8106], ["O", 0.046, 0.2924, 0.6859], ["O", 0.3434, 0.9694, 0.7948], ["Ca", 0.7024, 0.1657, 0.6123], ["O", 0.5302, 0.5092, 0.9627], ["Ca", 0.9265, 0.2311, 0.829], ["O", 0.3533, 0.427, 0.6784], ["O", 0.0985, 0.165, 0.8424], ["O", 0.9006, 0.2089, 0.9628], ["Ca", 0.4009, 0.3424, 0.7144], ["O", 0.3738, 0.0944, 0.8541], ["O", 0.6662, 0.8331, 0.5878], ["Ca", 0.1543, 0.4389, 0.77], ["Ca", 0.1702, 0.0895, 0.7741], ["Ca", 0.953, 0.7027, 0.8114], ["O", 0.3751, 0.8594, 0.7333], ["Ca", 0.2698, 0.5476, 0.7012], ["O", 0.5756, 0.5646, 0.9007], ["Ca", 0.0649, 0.4858, 0.895], ["O", 0.491, 0.9773, 0.9597], ["O", 0.1223, 0.7717, 0.8407], ["O", 0.3545, 0.4285, 0.8612], ["O", 0.3471, 0.2884, 0.9093], ["O", 0.1892, 0.8589, 0.5903], ["Ca", 0.0343, 0.4172, 0.5995], ["Ca", 0.0749, 0.4562, 0.9536], ["Ca", 0.7568, 0.2484, 0.9346], ["O", 0.0537, 0.6689, 0.7762], ["O", 0.1363, 0.3821, 0.6369], ["Ca", 0.4907, 0.8768, 0.6704], ["O", 0.1155, 0.3446, 0.92], ["Ca", 0.813, 0.0773, 0.6705], ["O", 0.1838, 0.3568, 0.5835], ["O", 0.5228, 0.7036, 0.7055], ["O", 0.6885, 0.1567, 0.8269], ["Ca", 0.3449, 0.4869, 0.6118], ["O", 0.6099, 0.2959, 0.904], ["O", 0.9204, 0.4645, 0.9266], ["O", 0.3869, 0.0116, 0.6615], ["O", 0.4207, 0.7846, 0.8461], ["O", 0.1935, 0.1369, 0.6949], ["O", 0.6622, 0.4784, 0.658], ["Zr", 0.2557, 0.3322, 0.8283], ["Zr", 0.0058, 0.415, 0.6606], ["Ca", 0.5097, 0.2179, 0.821], ["O", 0.0354, 0.1923, 0.7679], ["Ca", 0.8343, 0.868, 0.6187], ["O", 0.939, 0.3296, 0.8658], ["Ca", 0.587, 0.0678, 0.7351], ["O", 0.1752, 0.7994, 0.9638], ["O", 0.8047, 0.2745, 0.6545], ["Ca", 0.8862, 0.6105, 0.6699], ["Zr", 0.5101, 0.8269, 0.6075], ["O", 0.4902, 0.2004, 0.7175], ["O", 0.1522, 0.4229, 0.8144], ["Zr", 0.1909, 0.2525, 0.6619], ["O", 0.2524, 0.1309, 0.9634], ["Ca", 0.3132, 0.8858, 0.8723], ["Ca", 0.3681, 0.4832, 0.9352], ["Zr", 0.5074, 0.3822, 0.8831], ["Ca", 0.6607, 0.4708, 0.612], ["O", 0.8789, 0.1914, 0.5885], ["Ca", 0.0731, 0.1681, 0.6066], ["O", 0.1988, 0.3528, 0.9679], ["O", 0.2832, 0.2236, 0.6303], ["Zr", 0.7408, 0.8027, 0.7103], ["O", 0.5127, 0.4958, 0.5882], ["O", 0.0502, 0.0519, 0.9167], ["O", 0.4956, 0.9939, 0.5908], ["O", 0.832, 0.6704, 0.5907], ["O", 0.3179, 0.6857, 0.78], ["O", 0.3115, 0.6438, 0.9628], ["Ca", 0.4964, 0.7394, 0.7515], ["O", 0.6189, 0.3954, 0.8495], ["Ca", 0.3198, 0.0385, 0.621], ["Ca", 0.4542, 0.6582, 0.8769], ["Zr", 0.3302, 0.8157, 0.94], ["O", 0.8901, 0.7439, 0.7056], ["O", 0.8613, 0.0014, 0.7193]]}, "structure_after_r2scan": {"lattice_angstrom": [[9.567, 5.524, 0.0], [-9.567, 5.524, 0.0], [0.0, 0.0, 50.946]], "sites_fractional": [["Ga", 0.0044, 0.5156, 0.5463], ["Ga", 0.1725, 0.836, 0.5533], ["Ga", 0.9985, 0.9928, 0.5531], ["Ga", 0.1672, 0.3424, 0.5492], ["Ga", 0.336, 0.6679, 0.5505], ["Ga", 0.3348, 0.1704, 0.5445], ["Ga", 0.5, 0.5009, 0.5533], ["Ga", 0.6692, 0.8342, 0.552], ["Ga", 0.503, 0.0014, 0.5523], ["Ga", 0.6725, 0.3331, 0.5523], ["Ga", 0.8311, 0.6662, 0.5526], ["Ga", 0.8369, 0.1673, 0.5523], ["N", 0.1781, 0.6786, 0.5366], ["N", 0.3363, 0.0026, 0.5389], ["N", 0.1644, 0.1673, 0.539], ["N", 0.3384, 0.5029, 0.5375], ["N", 0.5045, 0.837, 0.5385], ["N", 0.5047, 0.3357, 0.5388], ["N", 0.6669, 0.6672, 0.5393], ["N", 0.8367, 0.0005, 0.5391], ["N", 0.6689, 0.1657, 0.5389], ["N", 0.8285, 0.5024, 0.5374], ["N", 0.0023, 0.83, 0.5394], ["N", 0.9972, 0.3394, 0.5375], ["Ga", 0.1695, 0.6694, 0.4992], ["Ga", 0.3337, 0.9979, 0.4998], ["Ga", 0.164, 0.1661, 0.4997], ["Ga", 0.335, 0.5012, 0.4998], ["Ga", 0.5012, 0.834, 0.5004], ["Ga", 0.5031, 0.3362, 0.4999], ["Ga", 0.6669, 0.667, 0.5008], ["Ga", 0.8333, 0.9999, 0.5007], ["Ga", 0.6672, 0.1665, 0.5006], ["Ga", 0.8314, 0.5006, 0.4996], ["Ga", 0.0001, 0.8321, 0.5009], ["Ga", 0.9984, 0.3332, 0.4996], ["N", 0.0, 0.5, 0.4872], ["N", 0.1667, 0.8333, 0.4872], ["N", 0.0, 0.0, 0.4872], ["N", 0.1667, 0.3333, 0.4872], ["N", 0.3333, 0.6667, 0.4872], ["N", 0.3333, 0.1667, 0.4872], ["N", 0.5, 0.5, 0.4872], ["N", 0.6667, 0.8333, 0.4872], ["N", 0.5, 0.0, 0.4872], ["N", 0.6667, 0.3333, 0.4872], ["N", 0.8333, 0.6667, 0.4872], ["N", 0.8333, 0.1667, 0.4872], ["Ga", 0.0, 0.5, 0.4488], ["Ga", 0.1667, 0.8333, 0.4488], ["Ga", 0.0, 0.0, 0.4488], ["Ga", 0.1667, 0.3333, 0.4488], ["Ga", 0.3333, 0.6667, 0.4488], ["Ga", 0.3333, 0.1667, 0.4488], ["Ga", 0.5, 0.5, 0.4488], ["Ga", 0.6667, 0.8333, 0.4488], ["Ga", 0.5, 0.0, 0.4488], ["Ga", 0.6667, 0.3333, 0.4488], ["Ga", 0.8333, 0.6667, 0.4488], ["Ga", 0.8333, 0.1667, 0.4488], ["N", 0.1667, 0.6667, 0.4362], ["N", 0.3333, 1.0, 0.4362], ["N", 0.1667, 0.1667, 0.4362], ["N", 0.3333, 0.5, 0.4362], ["N", 0.5, 0.8333, 0.4362], ["N", 0.5, 0.3333, 0.4362], ["N", 0.6667, 0.6667, 0.4362], ["N", 0.8333, 1.0, 0.4362], ["N", 0.6667, 0.1667, 0.4362], ["N", 0.8333, 0.5, 0.4362], ["N", 0.0, 0.8333, 0.4362], ["N", 1.0, 0.3333, 0.4362], ["Ga", 0.1667, 0.6667, 0.3978], ["Ga", 0.3333, 1.0, 0.3978], ["Ga", 0.1667, 0.1667, 0.3978], ["Ga", 0.3333, 0.5, 0.3978], ["Ga", 0.5, 0.8333, 0.3978], ["Ga", 0.5, 0.3333, 0.3978], ["Ga", 0.6667, 0.6667, 0.3978], ["Ga", 0.8333, 1.0, 0.3978], ["Ga", 0.6667, 0.1667, 0.3978], ["Ga", 0.8333, 0.5, 0.3978], ["Ga", 0.0, 0.8333, 0.3978], ["Ga", 1.0, 0.3333, 0.3978], ["N", 0.0, 0.5, 0.3852], ["N", 0.1667, 0.8333, 0.3852], ["N", 0.0, 0.0, 0.3852], ["N", 0.1667, 0.3333, 0.3852], ["N", 0.3333, 0.6667, 0.3852], ["N", 0.3333, 0.1667, 0.3852], ["N", 0.5, 0.5, 0.3852], ["N", 0.6667, 0.8333, 0.3852], ["N", 0.5, 0.0, 0.3852], ["N", 0.6667, 0.3333, 0.3852], ["N", 0.8333, 0.6667, 0.3852], ["N", 0.8333, 0.1667, 0.3852], ["Ga", 0.0, 0.5, 0.3468], ["Ga", 0.1667, 0.8333, 0.3468], ["Ga", 0.0, 0.0, 0.3468], ["Ga", 0.1667, 0.3333, 0.3468], ["Ga", 0.3333, 0.6667, 0.3468], ["Ga", 0.3333, 0.1667, 0.3468], ["Ga", 0.5, 0.5, 0.3468], ["Ga", 0.6667, 0.8333, 0.3468], ["Ga", 0.5, 0.0, 0.3468], ["Ga", 0.6667, 0.3333, 0.3468], ["Ga", 0.8333, 0.6667, 0.3468], ["Ga", 0.8333, 0.1667, 0.3468], ["N", 0.1667, 0.6667, 0.3342], ["N", 0.3333, 1.0, 0.3342], ["N", 0.1667, 0.1667, 0.3342], ["N", 0.3333, 0.5, 0.3342], ["N", 0.5, 0.8333, 0.3342], ["N", 0.5, 0.3333, 0.3342], ["N", 0.6667, 0.6667, 0.3342], ["N", 0.8333, 1.0, 0.3342], ["N", 0.6667, 0.1667, 0.3342], ["N", 0.8333, 0.5, 0.3342], ["N", 0.0, 0.8333, 0.3342], ["N", 1.0, 0.3333, 0.3342], ["H", 0.3333, 1.0, 0.3142], ["H", 0.1667, 0.1667, 0.3142], ["H", 0.3333, 0.5, 0.3142], ["H", 0.5, 0.8333, 0.3142], ["H", 0.6667, 0.6667, 0.3142], ["H", 0.6667, 0.1667, 0.3142], ["H", 0.8333, 0.5, 0.3142], ["H", 0.0, 0.8333, 0.3142], ["H", 1.0, 0.3333, 0.3142], ["Ga", 0.9957, 0.4981, 0.0082], ["Ga", 0.1667, 0.83, 0.9982], ["Ga", 0.9982, 0.9998, 0.9999], ["Ga", 0.1699, 0.3329, 0.0009], ["Ga", 0.3331, 0.6595, 0.9996], ["Ga", 0.3247, 0.1625, 0.999], ["Ga", 0.4987, 0.4965, 0.9985], ["Ga", 0.6658, 0.8311, 0.0061], ["Ga", 0.4981, 0.9967, 0.9968], ["Ga", 0.6546, 0.3223, 0.997], ["Ga", 0.8315, 0.6631, 0.9975], ["Ga", 0.8319, 0.1693, 0.9983], ["N", 0.1669, 0.6652, 0.0127], ["N", 0.3322, 0.9963, 0.0112], ["N", 0.1617, 0.1641, 0.0137], ["N", 0.3353, 0.4986, 0.0133], ["N", 0.4974, 0.8311, 0.0121], ["N", 0.4943, 0.3282, 0.0121], ["N", 0.6681, 0.665, 0.0126], ["N", 0.8311, 0.0018, 0.0124], ["N", 0.6619, 0.1612, 0.0115], ["N", 0.8246, 0.4928, 0.0119], ["N", 0.9998, 0.8302, 0.0113], ["N", 0.0006, 0.3323, 0.0133], ["Ga", 0.169, 0.6691, 0.0515], ["Ga", 0.3338, 0.0003, 0.0498], ["Ga", 0.1669, 0.1664, 0.0511], ["Ga", 0.3341, 0.4997, 0.0509], ["Ga", 0.4984, 0.8341, 0.051], ["Ga", 0.4988, 0.3322, 0.0501], ["Ga", 0.6666, 0.6645, 0.0511], ["Ga", 0.8348, 0.0021, 0.0512], ["Ga", 0.6653, 0.1659, 0.0498], ["Ga", 0.8287, 0.4986, 0.051], ["Ga", 0.0003, 0.8329, 0.0499], ["Ga", 0.0004, 0.331, 0.0517], ["N", 0.0, 0.5, 0.0635], ["N", 0.1667, 0.8333, 0.0635], ["N", 0.0, 0.0, 0.0635], ["N", 0.1667, 0.3333, 0.0635], ["N", 0.3333, 0.6667, 0.0635], ["N", 0.3333, 0.1667, 0.0635], ["N", 0.5, 0.5, 0.0635], ["N", 0.6667, 0.8333, 0.0635], ["N", 0.5, 0.0, 0.0635], ["N", 0.6667, 0.3333, 0.0635], ["N", 0.8333, 0.6667, 0.0635], ["N", 0.8333, 0.1667, 0.0635], ["Ga", 0.0, 0.5, 0.102], ["Ga", 0.1667, 0.8333, 0.102], ["Ga", 0.0, 0.0, 0.102], ["Ga", 0.1667, 0.3333, 0.102], ["Ga", 0.3333, 0.6667, 0.102], ["Ga", 0.3333, 0.1667, 0.102], ["Ga", 0.5, 0.5, 0.102], ["Ga", 0.6667, 0.8333, 0.102], ["Ga", 0.5, 0.0, 0.102], ["Ga", 0.6667, 0.3333, 0.102], ["Ga", 0.8333, 0.6667, 0.102], ["Ga", 0.8333, 0.1667, 0.102], ["N", 0.1667, 0.6667, 0.1145], ["N", 0.3333, 1.0, 0.1145], ["N", 0.1667, 0.1667, 0.1145], ["N", 0.3333, 0.5, 0.1145], ["N", 0.5, 0.8333, 0.1145], ["N", 0.5, 0.3333, 0.1145], ["N", 0.6667, 0.6667, 0.1145], ["N", 0.8333, 1.0, 0.1145], ["N", 0.6667, 0.1667, 0.1145], ["N", 0.8333, 0.5, 0.1145], ["N", 0.0, 0.8333, 0.1145], ["N", 1.0, 0.3333, 0.1145], ["Ga", 0.1667, 0.6667, 0.1529], ["Ga", 0.3333, 1.0, 0.1529], ["Ga", 0.1667, 0.1667, 0.1529], ["Ga", 0.3333, 0.5, 0.1529], ["Ga", 0.5, 0.8333, 0.1529], ["Ga", 0.5, 0.3333, 0.1529], ["Ga", 0.6667, 0.6667, 0.1529], ["Ga", 0.8333, 1.0, 0.1529], ["Ga", 0.6667, 0.1667, 0.1529], ["Ga", 0.8333, 0.5, 0.1529], ["Ga", 0.0, 0.8333, 0.1529], ["Ga", 1.0, 0.3333, 0.1529], ["N", 0.0, 0.5, 0.1655], ["N", 0.1667, 0.8333, 0.1655], ["N", 0.0, 0.0, 0.1655], ["N", 0.1667, 0.3333, 0.1655], ["N", 0.3333, 0.6667, 0.1655], ["N", 0.3333, 0.1667, 0.1655], ["N", 0.5, 0.5, 0.1655], ["N", 0.6667, 0.8333, 0.1655], ["N", 0.5, 0.0, 0.1655], ["N", 0.6667, 0.3333, 0.1655], ["N", 0.8333, 0.6667, 0.1655], ["N", 0.8333, 0.1667, 0.1655], ["Ga", 0.0, 0.5, 0.2039], ["Ga", 0.1667, 0.8333, 0.2039], ["Ga", 0.0, 0.0, 0.2039], ["Ga", 0.1667, 0.3333, 0.2039], ["Ga", 0.3333, 0.6667, 0.2039], ["Ga", 0.3333, 0.1667, 0.2039], ["Ga", 0.5, 0.5, 0.2039], ["Ga", 0.6667, 0.8333, 0.2039], ["Ga", 0.5, 0.0, 0.2039], ["Ga", 0.6667, 0.3333, 0.2039], ["Ga", 0.8333, 0.6667, 0.2039], ["Ga", 0.8333, 0.1667, 0.2039], ["N", 0.1667, 0.6667, 0.2165], ["N", 0.3333, 1.0, 0.2165], ["N", 0.1667, 0.1667, 0.2165], ["N", 0.3333, 0.5, 0.2165], ["N", 0.5, 0.8333, 0.2165], ["N", 0.5, 0.3333, 0.2165], ["N", 0.6667, 0.6667, 0.2165], ["N", 0.8333, 1.0, 0.2165], ["N", 0.6667, 0.1667, 0.2165], ["N", 0.8333, 0.5, 0.2165], ["N", 0.0, 0.8333, 0.2165], ["N", 1.0, 0.3333, 0.2165], ["H", 0.3333, 1.0, 0.2365], ["H", 0.1667, 0.1667, 0.2365], ["H", 0.3333, 0.5, 0.2365], ["H", 0.5, 0.8333, 0.2365], ["H", 0.6667, 0.6667, 0.2365], ["H", 0.6667, 0.1667, 0.2365], ["H", 0.8333, 0.5, 0.2365], ["H", 0.0, 0.8333, 0.2365], ["H", 1.0, 0.3333, 0.2365], ["Ca", 0.9344, 0.7689, 0.7505], ["O", 0.1566, 0.9435, 0.7469], ["Ca", 0.1588, 0.0157, 0.8264], ["Ca", 0.9938, 0.9398, 0.677], ["Zr", 0.2462, 0.8457, 0.7691], ["O", 0.755, 0.7902, 0.6674], ["Ca", 0.2897, 0.0114, 0.7077], ["Ca", 0.7514, 0.3572, 0.8719], ["Ca", 0.5765, 0.2302, 0.6758], ["O", 0.3045, 0.2493, 0.8053], ["O", 0.4274, 0.6932, 0.6386], ["O", 0.9777, 0.9171, 0.7939], ["O", 0.3467, 0.6737, 0.5862], ["O", 0.061, 0.58, 0.6861], ["Zr", 0.0079, 0.7127, 0.6064], ["O", 0.9824, 0.0013, 0.9645], ["Ca", 0.8248, 0.982, 0.7723], ["O", 0.277, 0.6389, 0.9118], ["O", 0.6182, 0.0634, 0.6957], ["O", 0.8351, 0.6508, 0.9623], ["O", 0.6919, 0.3319, 0.5878], ["O", 0.72, 0.7778, 0.7493], ["O", 0.977, 0.0815, 0.6483], ["O", 0.6232, 0.2997, 0.9618], ["O", 0.2515, 0.4268, 0.7342], ["O", 0.6209, 0.9739, 0.7732], ["Ca", 0.536, 0.6055, 0.6629], ["O", 0.0148, 0.8287, 0.6393], ["Ca", 0.1332, 0.1619, 0.8833], ["O", 0.9541, 0.5493, 0.632], ["O", 0.9986, 0.9775, 0.5886], ["Ca", 0.1862, 0.6529, 0.8243], ["O", 0.3516, 0.9378, 0.9117], ["Ca", 0.4137, 0.143, 0.934], ["O", 0.6305, 0.9692, 0.6368], ["Ca", 0.6607, 0.4906, 0.9382], ["Ca", 0.9989, 0.834, 0.9423], ["O", 0.017, 0.581, 0.5798], ["Ca", 0.043, 0.2071, 0.7217], ["Zr", 0.1291, 0.1624, 0.9412], ["Ca", 0.5162, 0.952, 0.8128], ["O", 0.0255, 0.304, 0.6857], ["O", 0.3338, 0.9882, 0.7984], ["Ca", 0.6793, 0.1592, 0.6125], ["O", 0.513, 0.5111, 0.9637], ["Ca", 0.9007, 0.2581, 0.8267], ["O", 0.3317, 0.4348, 0.6775], ["O", 0.0543, 0.1688, 0.8409], ["O", 0.8514, 0.2131, 0.9641], ["Ca", 0.3869, 0.3536, 0.7127], ["O", 0.3188, 0.1514, 0.8594], ["O", 0.6618, 0.829, 0.5887], ["Ca", 0.1518, 0.4514, 0.7691], ["Ca", 0.1621, 0.1131, 0.7723], ["Ca", 0.9336, 0.7179, 0.8136], ["O", 0.3669, 0.88, 0.7364], ["Ca", 0.2539, 0.5562, 0.7002], ["O", 0.5287, 0.5475, 0.9023], ["Ca", 0.0744, 0.4496, 0.8893], ["O", 0.4843, 0.973, 0.9604], ["O", 0.1066, 0.8047, 0.8408], ["O", 0.3068, 0.4234, 0.865], ["O", 0.3146, 0.2661, 0.9154], ["O", 0.1869, 0.8637, 0.59], ["Ca", 0.982, 0.4014, 0.6003], ["Ca", 0.0244, 0.3976, 0.9459], ["Ca", 0.7096, 0.2079, 0.9342], ["O", 0.0434, 0.6875, 0.7798], ["O", 0.1086, 0.387, 0.6364], ["Ca", 0.472, 0.8858, 0.6701], ["O", 0.0766, 0.2791, 0.9152], ["Ca", 0.798, 0.0906, 0.6709], ["O", 0.1536, 0.3637, 0.5837], ["O", 0.5136, 0.713, 0.7042], ["O", 0.6603, 0.1678, 0.8323], ["Ca", 0.3223, 0.4889, 0.6108], ["O", 0.5813, 0.2994, 0.9047], ["O", 0.8835, 0.3956, 0.9132], ["O", 0.3668, 0.0187, 0.6637], ["O", 0.3832, 0.7861, 0.8483], ["O", 0.181, 0.1496, 0.6946], ["O", 0.639, 0.4686, 0.6583], ["Zr", 0.2281, 0.3335, 0.83], ["Zr", 0.9854, 0.4278, 0.6605], ["Ca", 0.4906, 0.231, 0.8258], ["O", 0.0149, 0.1986, 0.7659], ["Ca", 0.8301, 0.8752, 0.6204], ["O", 0.9618, 0.4309, 0.8527], ["Ca", 0.5752, 0.0881, 0.7359], ["O", 0.1676, 0.8021, 0.9617], ["O", 0.786, 0.2788, 0.6536], ["Ca", 0.8625, 0.6294, 0.6689], ["Zr", 0.504, 0.8279, 0.6073], ["O", 0.4774, 0.214, 0.7182], ["O", 0.1455, 0.431, 0.8122], ["Zr", 0.1675, 0.2625, 0.6617], ["O", 0.2738, 0.1375, 0.9646], ["Ca", 0.2966, 0.9133, 0.8697], ["Ca", 0.3573, 0.4971, 0.9365], ["Zr", 0.4639, 0.3634, 0.8843], ["Ca", 0.6531, 0.47, 0.612], ["O", 0.8544, 0.1748, 0.5884], ["Ca", 0.0505, 0.1726, 0.6065], ["O", 0.1722, 0.3386, 0.9651], ["O", 0.2567, 0.2302, 0.6306], ["Zr", 0.7299, 0.8004, 0.709], ["O", 0.4929, 0.4817, 0.5887], ["O", 0.0675, 0.0067, 0.9142], ["O", 0.4999, 0.9924, 0.5887], ["O", 0.8247, 0.6717, 0.5905], ["O", 0.3079, 0.7036, 0.7815], ["O", 0.3294, 0.6548, 0.9641], ["Ca", 0.4885, 0.7666, 0.7515], ["O", 0.5952, 0.4108, 0.853], ["Ca", 0.2488, 0.0187, 0.6271], ["Ca", 0.4238, 0.6553, 0.8783], ["Zr", 0.3227, 0.8031, 0.9403], ["O", 0.8782, 0.7406, 0.7081], ["O", 0.8616, 0.0021, 0.7089]]}, "definitions": "The barrier for holes is the channel's valence edge less the insulator's, and that for electrons is the insulator's conduction edge less the channel's. By our own rule, the glass's valence edge passes over one filled level for every 20 anions, which in oxides usually puts it 0.2 to 0.7 eV under the highest, and with nitrogen can put it further. Its conduction edge passes over up to as many empty levels that are spread over fewer than ten atoms.", "run_times": ["r²SCAN and HSE06 on the channel's crystal (4 atoms): 11 s on 16 vCPUs (Intel Xeon).", "melt, quench and vibrations of the glass with PET-MAD, 6 runs (110 atoms): 1,122 to 1,325 s each on 4 vCPUs (Intel Xeon).", "r²SCAN relaxation of the glass in the DFT code, 6 runs (110 atoms): 124 to 864 s each on 16 vCPUs (AMD EPYC, Intel Xeon).", "levels of the glass in the DFT code, once with HSE06 and twice with dielectric-dependent PBE0, 6 runs (110 atoms): 253 to 514 s each on 16 vCPUs (AMD EPYC, Intel Xeon).", "melt and quench of the insulator on the channel with PET-MAD, 10 runs (287 atoms): 592 to 1,613 s each on 16 vCPUs (AMD EPYC, Intel Xeon).", "r²SCAN relaxation of the stack in the DFT code, 10 runs (377 atoms): 356 to 778 s each on 16 vCPUs (AMD EPYC, Intel Xeon)."]}